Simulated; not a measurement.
{"formula": "C4H6FKN2O6S", "space_group": "P-1", "property": "refractive index and optical absorption", "method": {"name": "r²SCAN+rVV10 by independent particles, moved to HSE06's gap, without excitons, local fields, phonons or spin–orbit coupling", "program": "dft", "known_error": "In our tests on 54 crystals with direct gaps over 1.2 eV, it missed the refractive index measured below the gap by 3% on average, while Abbe numbers were about a quarter too high, and absorption near the edge was often only half the measured."}, "notes": ["Local fields would lower the index and the absorption most for light polarised perpendicular to its layers. In our tests on four layered semiconductors, that index less the one within the layers was 0.2 to 0.6 too high, so a large birefringence may be half the real one, and a small one many times too small or of the wrong sign.", "Coordinates of k are in the reciprocal axes of the conventional cell.", "The remaining notes are on the crystal's structure and ground state.", "The gap in r²SCAN+rVV10 is typically 20 to 30% too narrow, by our tests."], "structure": {"cell": {"a": 6.538, "b": 8.307, "c": 8.831, "alpha": 70.78, "beta": 74.01, "gamma": 71.89}, "sites": [["K", "2i", 0.1731, 0.152, 0.4166], ["C", "2i", 0.3077, 0.2964, 0.903], ["C", "2i", 0.3754, 0.7169, 0.3336], ["C", "2i", 0.4779, 0.5452, 0.7688], ["C", "2i", 0.4817, 0.8176, 0.1688], ["O", "2i", 0.0485, 0.4835, 0.1934], ["O", "2i", 0.034, 0.7963, 0.116], ["O", "2i", 0.0709, 0.9323, 0.7344], ["O", "2i", 0.1856, 0.3344, 0.6261], ["O", "2i", 0.272, 0.7861, 0.4427], ["O", "2i", 0.4846, 0.6966, 0.7514], ["N", "2i", 0.3552, 0.4552, 0.8985], ["N", "2i", 0.3968, 0.5447, 0.3469], ["H", "2i", 0.0427, 0.0096, 0.8038], ["H", "2i", 0.2082, 0.848, 0.7556], ["H", "2i", 0.2452, 0.231, 1.029], ["H", "2i", 0.2571, 0.5182, 0.9835], ["H", "2i", 0.313, 0.4743, 0.4512], ["H", "2i", 0.365, 0.8585, 0.0871], ["S", "2i", 0.0824, 0.3416, 0.7947], ["F", "2i", 0.4832, 0.0337, 0.8145]], "relaxed_in": "r²SCAN+rVV10", "starting_structure": "a measured one from the Crystallography Open Database"}, "values": {"refractive_index_at_long_wavelengths": 1.62, "electronic_permittivity": 2.62, "refractive_index_at_589_nm": 1.64, "refractive_index_at_589_nm_by_polarisation": {"at 38° from a": 1.53, "at 53° from a": 1.65, "at 16° from b": 1.72}, "birefringence_at_long_wavelengths": 0.185, "birefringence_at_589_nm": 0.197, "abbe_number": 52, "onset_of_direct_absorption_at_1_per_μm_eV": 5.72, "onset_above_band_gap_eV": 0.02, "onset_of_direct_absorption_at_10_per_μm_eV": 5.79, "direct_absorption_at_589_nm_per_μm": 0, "efficiency_of_an_ideal_solar_cell_0.5_μm_thick_by_direct_absorption_percent": 0.0}, "ground_state": {"method": "r²SCAN+rVV10", "program": "dft", "energy_above_hull_meV_per_atom": 135, "magnetic_order": "none"}, "notes_on_the_results": {"notes": ["Every transition is moved up by 1.13 eV, which makes the least direct gap 5.72 eV, as in HSE06. That is also its band gap, to within 0.02 eV.", "The transition across r²SCAN+rVV10's least direct gap, at a point near k = (0.18, 0.34, −0.18), is weak: its Kane energy 2|p|²/m is 0.12 eV, as a mean over polarisations. The first transition at that point whose mean Kane energy is 1 eV or more lies 1.05 eV higher. But absorption is strong just above that gap, so the transition across the least direct gap doesn't describe the edge.", "Some polarisation reaches 1 per μm at 5.72 eV, and at 6.13 eV all of them do, a spread of 0.41 eV. The first polarisation lies at 47° from a and the last at 23° from a, 71° apart. In between, the strongest absorption falls back to 1.6 per μm, at 6.08 eV.", "Up to 13 eV, the mean ε₂, smoothed, has 6 peaks, of which the lowest in energy and the most prominent are 0.63 at 5.9 eV, 2.9 at 6.8 eV, 2.0 at 10.9 eV and 2.3 at 11.8 eV.", "The onsets share the error of HSE06's gap. In our tests on crystals other than halides to which it gave 4 to 6 eV, HSE06 missed 14 measured band gaps by 0.4 eV on average, nearly always too narrow, and 28 edges of absorption by as much, either way.", "The remaining notes are on the crystal's structure and ground state.", "Its volume ends 5% smaller than in the measured structure from which it began. The calculation leaves out thermal and zero-point expansion."]}, "run_times": {"this_property": ["HSE06 single point with band energies (42 atoms, 12 k-points, bands at 8 k-points): 41 s on 16 vCPUs (AMD EPYC).", "r²SCAN+rVV10 single point with independent-particle optics, 2 runs (42 atoms, 48 k-points): 29 s (1 k-point for the optics, 69 empty bands) and 5.7 min (102 empty bands) on 16 vCPUs (AMD EPYC).", "Together these used 1.8 vCPU-hours."]}}